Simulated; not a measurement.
{"formula": "RbLi2Ga2(BO3)3", "space_group": "P2/c", "property": "electronic permittivity and Born charges", "method": {"name": "HSE06 perturbation theory, with the ions held, on the structure from r²SCAN", "program": "dft", "known_error": "In our tests of HSE06 on 19 crystals without moments, the electronic permittivity was typically 2% from the measured one, and at worst 35% too low."}, "notes": ["The indices and the reflectance, at normal incidence, hold well below the gap and above the vibrations, and the polarisability is by Clausius and Mossotti's relation. A single permittivity is a mean over directions, and the single index and the reflectance follow from the mean electronic permittivity. The principal indices are listed lowest first, and the birefringence is their spread.", "Tensors have x along a and y in the plane of a and b, and a Born tensor is that of the atom at its site's listed position, with a row for each direction of the field. An element's sites are numbered in the structure's order.", "The structure's stability wasn't tested in HSE06.", "The remaining notes are on the crystal's structure and ground state.", "The gap in r²SCAN is typically 20 to 30% too narrow, by our tests."], "values": {"electronic_permittivity": 2.57, "refractive_index": 1.6, "principal_refractive_indices": [1.538, 1.633, 1.636], "birefringence": 0.098, "reflectance_below_the_gap": 0.054, "electronic_polarisability_Å3_per_formula_unit": 16.3, "electronic_permittivity_tensor": [[2.52, 0, 0.16], [0, 2.67, 0], [0.16, 0, 2.52]], "born_charges_e": [{"site": "Rb", "mean": 1.27, "tensor": [[1.17, 0, 0.04], [0, 1.25, 0], [0.08, 0, 1.39]]}, {"site": "Li", "mean": 1.05, "tensor": [[1.02, 0.05, 0], [0.06, 1.09, -0.05], [-0.05, -0.02, 1.03]]}, {"site": "Ga", "mean": 2.75, "tensor": [[2.86, -0.06, 0.25], [0.15, 2.87, 0.2], [0.31, -0.12, 2.53]]}, {"site": "B1", "mean": 2.09, "tensor": [[1.24, 0, 1.05], [0, 2.51, 0], [1.01, 0, 2.51]]}, {"site": "B2", "mean": 2.09, "tensor": [[1.87, -0.43, 0.98], [-0.13, 2.79, 0.53], [0.83, 0.01, 1.61]]}, {"site": "O1", "mean": -1.61, "tensor": [[-1.18, 0, -0.17], [0, -2.21, 0], [-0.17, 0, -1.44]]}, {"site": "O2", "mean": -1.66, "tensor": [[-2.14, 0.41, -0.44], [0.32, -1.43, 0.16], [-0.42, 0.2, -1.39]]}, {"site": "O3", "mean": -1.72, "tensor": [[-1.27, -0.23, 0], [-0.24, -2.52, -0.16], [-0.03, -0.26, -1.35]]}, {"site": "O4", "mean": -1.66, "tensor": [[-1.43, -0.11, -0.47], [-0.18, -2.03, -0.65], [-0.39, -0.48, -1.52]]}, {"site": "O5", "mean": -1.72, "tensor": [[-1.5, -0.19, -0.77], [-0.15, -1.52, -0.34], [-0.71, -0.38, -2.14]]}]}, "structure": {"cell": {"a": 6.277, "b": 4.957, "c": 12.746, "beta": 91.27}, "sites": [["Rb", "2e", 0, 0.2066, 0.25], ["Li", "4g", 0.4962, 0.1713, 0.3656], ["Ga", "4g", 0.2348, 0.3166, 0.5643], ["B", "2f", 0.5, 0.6658, 0.25], ["B", "4g", 0.195, 0.184, 0.9587], ["O", "2f", 0.5, 0.3971, 0.25], ["O", "4g", 0.0447, 0.3007, 0.8938], ["O", "4g", 0.242, 0.0883, 0.4495], ["O", "4g", 0.3022, 0.331, 0.0349], ["O", "4g", 0.4007, 0.179, 0.6712]], "relaxed_in": "r²SCAN", "starting_structure": "a measured one from the Crystallography Open Database"}, "ground_state": {"method": "r²SCAN", "program": "dft", "energy_above_hull_meV_per_atom": 4, "magnetic_order": "none"}, "run_times": {"this_property": ["HSE06 single point (34 atoms, 9 k-points): 37 s on 16 vCPUs (Intel Xeon).", "HSE06 DFPT permittivity and Born charges with their ground state (34 atoms, 9 k-points, further k-points of its own for the field's response): 91 s on 16 vCPUs (AMD EPYC).", "Together these used 34 vCPU-minutes."]}}